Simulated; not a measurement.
{"formula": "MoO3", "space_group": "Pnma", "property": "a calculation that gave no result", "of": {"calculation": "a search for hops in a learned potential", "settings": {"ion": "O", "by": "vacancy"}}, "method": {"name": "a search for hops in a learned potential, for the crystal as relaxed in r²SCAN+rVV10", "program": "UPET 0.3.1, and the DFT code"}, "notes": ["The remaining notes are on the crystal's structure and ground state.", "A real form can lie above another if it is made at high pressure or temperature. DFT can also misrank two forms, as r²SCAN puts rutile above anatase, and hcp Co above bcc.", "The gap in r²SCAN+rVV10 is typically 20 to 30% too narrow, by our tests."], "caution": "The crystal's structure or ground state is in some doubt; see the notes after the results.", "structure": {"cell": {"a": 13.766, "b": 3.677, "c": 3.907}, "sites": [["Mo", "4c", 0.105, 0.25, 0.0779], ["O", "4c", 0.0889, 0.25, 0.5205], ["O", "4c", 0.2256, 0.25, 0.0345], ["O", "4c", 0.4338, 0.25, 0.4999]], "relaxed_in": "r²SCAN+rVV10", "starting_structure": "a measured one from the Crystallography Open Database"}, "ground_state": {"method": "r²SCAN+rVV10", "program": "dft", "energy_above_hull_meV_per_atom": 24, "magnetic_order": "none"}, "notes_on_the_results": {"notes": ["No barrier is given for O by vacancies, since the search in the learned potential failed to reach the saddle of a hop that may decide the barrier, and a second search, in PET-OMat, gave no sound path either. So DFT had no sound path to calculate. The search ran in the learned potential PET-MAD, in a supercell of 128 atoms that repeats every 10.7 Å, with the crystal's lattice held. The vacancy and its saddles were then relaxed again in a cell of 256 atoms (14.7 Å), whose energies are given. The potential has no notion of charge. The vacancy is at O1. A plain vacancy at O2 or O3 isn't stable. Energies are counted from the vacancy's lowest form. The lowest hops are one in which 2 atoms move together, by 2.75 and 2.67 Å, with its saddle at 0.53 eV; one in which 2 atoms move together, by 2.76 and 2.64 Å, at 1.42 eV; another in which 2 atoms move together, by 2.76 and 2.64 Å, at 1.78 eV; one in which 2 atoms move together, by 2.76 and 2.76 Å, at 1.85 eV; one in which 2 atoms move together, by 2.64 and 2.64 Å, at 1.99 eV. Of 40 candidate hops, 12 were followed to a saddle. As the potential relaxes them, without DFT, the hops that it followed to a saddle cross the crystal along c at 0.53 eV, which is at best an upper limit. That figure doesn't count as a value. Halfway along, and roughly relaxed by the potential in the smaller cell, one hop whose saddle wasn't reached lies at 4.73 eV. The search broke down there, so that is no result. Every barrier, place, length and energy here, but the perfect crystal's, comes from structures that the learned potential relaxed and DFT didn't. Fixed settings of the search for hops, unless a run says otherwise: BFGS relaxes the defect's forms to 0.015 eV/Å or for 150 steps, whichever comes first. A band starts with 5 to 9 images between its ends, and has springs of 1 eV/Å² and the improved tangent. FIRE moves it to 0.3 eV/Å or for 25 steps, and then, with its top image climbing and looser limits for the others, to 0.04 eV/Å or for 80 steps. A band that passes a resting place is split there. A top image that hasn't settled is then moved on its own, by BFGS. A hop is given up if its ends relax to other places, if over 0.12 eV/Å is left on its top image, or if an atom jumps over 2.2 Å between images. In a larger cell BFGS relaxes each form and saddle to 0.01 eV/Å or for 110 steps, with a saddle kept from moving along its band. Any band still running 120 minutes into the search is stopped, and so is any relaxation at 180 minutes. Within one search, any second potential only recalculates the energies, with no atom moved, and its figures aren't given here.", "The remaining notes are on the crystal's structure and ground state.", "The crystal lies 24 meV per atom above another structure of this formula, in space group P2_1/c."]}, "run_times": {"this_calculation": ["The learned potential PET-MAD, relaxations and nudged elastic bands for a vacancy's hops (127 atoms, at least 12 paths, minima and saddles relaxed again with 255 atoms): 2.1 h on 16 vCPUs (AMD EPYC).", "The learned potential PET-OMat, relaxations and nudged elastic bands for a vacancy's hops (127 atoms, at least 6 paths, minima and saddles relaxed again with 255 atoms): 36 min on 16 vCPUs (AMD EPYC).", "Together these used 44 vCPU-hours."]}}